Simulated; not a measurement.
{"formula": "Sc2SnN", "space_group": "R-3m", "property": "optical response and colour of a metal", "method": {"name": "r²SCAN", "program": "dft", "known_error": "In our tests on 21 metals, its reflectance near 633 nm missed the measured one by 4 percentage points in the median, but by 19 to 28 in copper, TiN and AuAl₂, and in an earlier test by 38 in VN."}, "notes": ["The spectrum is that of independent particles, without local fields or spin–orbit coupling. The free electrons' damping isn't calculated, but taken as 0.1 eV. The transitions between bands are smeared by 0.1 eV, and their lifetimes, which would smooth peaks and dips, are left out.", "The lowest plasmon is taken as the first energy at which ε₁ rises through zero with an ε₂ under 2, or under 5 if that zero is sharp. The strongest peak of energy loss can lie far higher. Over 8 eV ε₁ often grazes zero, so the plasmon can be many eV wide, and another zero could have counted. Its energy hasn't been tested against measurement."], "structure": {"cell": {"a": 3.299, "c": 21.624}, "sites": [["Sc", "6c", 0, 0, 0.2211], ["Sn", "3a", 0, 0, 0], ["N", "3b", 0, 0, 0.5]], "relaxed_in": "r²SCAN", "starting_structure": "a calculated one from the Alexandria database"}, "values": {"unscreened_plasma_energy_of_free_electrons_eV": 3.97, "least_unscreened_plasma_energy_over_polarisations_eV": 2.12, "polarisation_of_plasmon_and_onset": "across c", "lowest_plasmon_eV": 13.84, "interband_onset_eV": null, "reflectance_percent": {"450 nm": 45, "550 nm": 52, "633 nm": 53, "650 nm": 53}, "permittivity_at_633_nm": {"ε1": -3.0, "ε2": 15}, "interband_ε2": {"0.5 eV": 47, "0.75 eV": 34, "1 eV": 30, "1.25 eV": 23, "1.5 eV": 18, "2 eV": 14, "3 eV": 11, "5 eV": 7.4}, "plasmonic_quality_−ε1/ε2_at_633_nm": 0.2, "colour_CIELAB": {"L*": 77, "a*": -1, "b*": 6, "C*": 6}, "sunlight_absorbed_by_an_opaque_piece_percent": 45, "daylight_through_a_10_nm_film_percent": 30, "width_of_hyperbolic_range_eV": 0.0, "absorption_of_a_small_sphere_in_water_um2_per_um3": {"400 to 700 nm": 17, "700 to 1350 nm": 5.6}, "mean_interband_ε2_from_800_to_2500_nm": 29}, "ground_state": {"method": "r²SCAN", "program": "dft", "energy_above_hull_meV_per_atom": 48, "magnetic_order": "none"}, "notes_on_the_results": {"notes": ["A reflectance is a flat surface's at normal incidence, and the colour is that of its mirror reflection in daylight. They and ε are means over polarisations. The film is free-standing, and the sunlight is AM1.5G. The sphere is far smaller than the wavelength, and a value for a range is a mean over photon energy.", "The crystal is so anisotropic that the film is calculated from the whole tensor of ε, and not from its mean. The film's value is the daylight that passes through flat grains which are much wider than the wavelength, averaged over all their orientations, for unpolarised light that falls face on. A single crystal 10 nm thick would pass 26 to 35%, depending on its orientation. A film whose grains are far smaller than its thickness would pass 31%, by Bruggeman's effective medium. We haven't tested either model of the grains against a measured film, and grains of a size between them can give a value outside both.", "The free electrons' plasma energy is 3.97 eV (4.6 across c and 2.1 along c). The plasmon is given for light polarised across c, where the crystal conducts best. With the transitions between bands, the lowest plasmon lies at 13.84 eV, where that polarisation's ε₁ rises through zero and ε₂, with the free electrons' part, is 0.44.", "For light polarised across c, the ε₂ of the transitions between bands is already over 1 at 0.3 eV, the lowest energy that is looked at, so no onset is given. A clear window, in which it stays under 1 just above the plasmon, is looked for only where the plasmon lies under 5 eV.", "At 633 nm, by axis, ε is −8.9 + 19i across c and 8.7 + 7.6i along c. Depending on the polarisation, it reflects 63% across c and 33% along c, a contrast of 31 points by the unrounded values.", "The absorption of a small sphere of it in water has no strong, clear peak between 0.5 and 5 eV, but rises to 63 μm² per μm³ by 5 eV. The sphere's plasmon needs ε₁ near −3.5 and a small ε₂.", "From 0.58 eV to 5.85 eV, ε₁ is negative for one polarisation and positive for another. But to count as hyperbolic it has to be larger in size than ε₂ in both, and no such range is 0.05 eV wide. Within that stretch it comes nearest at 2.24 eV, where ε is −7.2 + 14i across c and 11 + 7.8i along c.", "The remaining notes are on the crystal's structure and ground state.", "Another structure of this formula, one from OQMD in space group P6_3/mmc, lies 18 meV per atom below the crystal."]}, "run_times": {"this_property": ["r²SCAN single point with independent-particle optics (4 atoms, 968 k-points, 52 bands, k·p interpolation between the k-points): 25 s on 4 vCPUs (AMD EPYC)."]}}